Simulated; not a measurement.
{"formula": "Sr2MnSbO6", "space_group": "I4/m", "property": "dielectric response", "method": {"name": "r²SCAN+U (U = 1.7 eV on Mn) finite displacements for the vibrations and the Born charges, by forces and Berry phases, and HSE06 perturbation theory for the electronic permittivity, at 0 K, in its magnetic order", "program": "dft", "known_error": "In our tests of this method on magnetic insulators in which HSE06 gave a value, most of them with a U, the electronic permittivity was typically 5% from the measured one (12 crystals, whose mean errors reached 10%), and the static one typically 7% (15, many measured at room temperature, whose mean errors reached 21%)."}, "notes": ["Perturbation theory here doesn't take r²SCAN with spin, so the electronic permittivity is HSE06's, on the same structure.", "The indices and the reflectance, at normal incidence, hold well below the gap and above the vibrations, and the polarisability is by Clausius and Mossotti's relation. A single permittivity is a mean over directions, and the single index and the reflectance follow from the mean electronic permittivity. The principal indices are listed lowest first, and the birefringence is their spread.", "Tensors have x along a and y in the plane of a and b, and a Born tensor is that of the atom at its site's listed position, with a row for each direction of the field. An element's sites are numbered in the structure's order.", "The listed frequencies are harmonic, at Γ and transverse, with each degenerate set given once. Stability away from Γ wasn't calculated.", "The values leave out spin–orbit coupling.", "The remaining notes are on the crystal's structure and ground state.", "In our tests on oxides, the gap in r²SCAN with a U missed measured ones by 0.5 eV on average, and was about as often too wide as too narrow.", "r²SCAN+U can choose the wrong magnetic order, or give one to a crystal that really has none."], "caution": "Some of these results are doubtful; see the notes after them.", "structure": {"cell": {"a": 5.459, "c": 8.385}, "sites": [["Sr", "4d", 0, 0.5, 0.25], ["Mn", "2a", 0, 0, 0], ["Sb", "2b", 0, 0, 0.5], ["O", "4e", 0, 0, 0.2665], ["O", "8h", 0.1999, 0.2915, 0]], "relaxed_in": "r²SCAN+U (U = 1.7 eV on Mn)", "starting_structure": "a calculated one from the Open Quantum Materials Database"}, "values": {"static_permittivity": 17.0, "electronic_permittivity": 4.28, "ionic_permittivity": 12.7, "refractive_index": 2.07, "principal_refractive_indices": [2.019, 2.095, 2.095], "birefringence": 0.075, "reflectance_below_the_gap": 0.121, "electronic_polarisability_Å3_per_formula_unit": 15.6, "static_permittivity_tensor": [[17.4, 0, 0], [0, 17.4, 0], [0, 0, 16.1]], "electronic_permittivity_tensor": [[4.39, 0, 0], [0, 4.39, 0], [0, 0, 4.08]], "born_charges_e": [{"site": "Sr", "mean": 2.53, "tensor": [[2.47, 0.01, 0], [-0.01, 2.47, 0], [0, 0, 2.67]]}, {"site": "Mn", "mean": 3.61, "tensor": [[4.03, 0.41, 0], [-0.41, 4.03, 0], [0, 0, 2.78]]}, {"site": "Sb", "mean": 5.29, "tensor": [[5.9, -0.67, 0], [0.67, 5.9, 0], [0, 0, 4.07]]}, {"site": "O1", "mean": -2.2, "tensor": [[-1.96, 0.06, 0], [-0.06, -1.96, 0], [0, 0, -2.67]]}, {"site": "O2", "mean": -2.4, "tensor": [[-2.62, -1.12, 0], [-1.18, -2.86, 0], [0, 0, -1.71]]}], "infrared_active_frequencies_cm-1": [148, 165, 225, 265, 300, 324, 371, 633, 633], "permittivity_that_each_adds": [2.92, 1.86, 1.18, 0.82, 3.58, 0.75, 0.35, 0.2, 1.01], "other_optical_frequencies_cm-1": [88, 140, 146, 218, 270, 386, 424, 525, 538, 756], "highest_polar_longitudinal_frequency_cm-1": 778}, "ground_state": {"method": "r²SCAN+U", "program": "dft", "energy_above_hull_meV_per_atom": 0, "magnetic_order": "ferromagnetic"}, "notes_on_the_results": {"notes": ["Of the 12.7 that the ions add to the mean permittivity, 3.58 comes from the vibration at 300 cm⁻¹ (kinetic energy 60% O and 31% Sb), 2.92 from that at 148 cm⁻¹ (61% Sr, 18% Sb and 15% O) and 1.86 from that at 165 cm⁻¹ (60% Sr, 19% O and 17% Sb). The polar vibrations' mean frequency, weighted by what each adds and taken over inverse squares, is 209 cm⁻¹.", "The lowest optical vibration's kinetic energy is 100% O, and the highest one's 100% O.", "Where the gap without exact exchange is narrow or closed, as it is here, HSE06's electronic permittivity can be far off.", "The structure's symmetry forbids piezoelectricity.", "For comparison, the crystal was relaxed again and calculated wholly in PBEsol, with a U of 3.9 eV on Mn. Its volume there is 0.5% smaller. Its gap on the k-mesh is then 0.84 eV. That gives a mean electronic permittivity of 5.47 and a static one of 18.8, with the lowest vibration at 81 cm⁻¹. That relaxation, and any run in PBEsol with phonons or Berry phases, count in this record's times, but not in its values.", "The remaining notes are on the crystal's structure and ground state.", "The crystal's relaxation began in space group P-1 with 10 atoms in the primitive cell, and ended within 0.03 Å of the higher symmetry of space group I4/m.", "The gap depends on the magnetic order: on the k-points of the final runs in r²SCAN+U, an order with opposed spins at +8.2 meV per Mn has a gap about 0.6 eV wider than the given order's."]}, "run_times": {"this_property": ["r²SCAN+U finite-difference Γ-point phonons with their ground state (10 atoms, 5×5×5 k-mesh, spin-polarised): 2.1 min on 16 vCPUs (Intel Xeon).", "r²SCAN+U single point with Berry-phase polarisation, 10 runs (10 atoms, 6×6×6 k-mesh, spin-polarised): 33 to 75 s each on 4 vCPUs (Intel Xeon), summing to 9.1 min.", "r²SCAN+U single point with Berry-phase polarisation, 4 runs (10 atoms, 6×6×6 k-mesh, spin-polarised): 18 to 30 s each on 16 vCPUs (Intel Xeon), summing to 1.7 min.", "HSE06 single point (10 atoms, 4×4×4 k-mesh, spin-polarised): 65 s on 16 vCPUs (Intel Xeon).", "HSE06 DFPT permittivity and Born charges with their ground state (10 atoms, 4×4×4 k-mesh, further k-points of its own for the field's response, spin-polarised): 3.6 min on 16 vCPUs (Intel Xeon).", "PBEsol+U single point, 6 runs (10 atoms, spin-polarised): from 7 s (4×4×4 k-mesh, light settings) to 34 s (8×8×8 k-mesh) on 4 vCPUs (Intel Xeon), summing to 97 s.", "PBEsol+U search for the lowest filling of the orbitals, 2 runs (10 atoms, 3×3×3 k-mesh, spin-polarised, light settings): 4 to 7 s each on 4 vCPUs (Intel Xeon).", "PBEsol+U relaxation (10 atoms, 144 k-points, spin-polarised, 6 steps): 22 s on 4 vCPUs (Intel Xeon).", "PBEsol+U single point with band energies (10 atoms, 300 k-points, bands at 150 k-points, spin-polarised): 15 s on 16 vCPUs (Intel Xeon).", "PBEsol+U single point with band energies (10 atoms, 300 k-points, bands at 31 k-points, spin-polarised): 29 s on 4 vCPUs (Intel Xeon).", "PBEsol+U DFPT Γ-point phonons, permittivity and Born charges with their ground state (10 atoms, 5×5×5 k-mesh, further k-points of its own for the field's response, spin-polarised): 37 s on 16 vCPUs (Intel Xeon).", "Together these used 3.3 vCPU-hours."]}}